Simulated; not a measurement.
{"formula": "Co2Ta9S6", "space_group": "P-62m", "property": "electric field gradients and quadrupole couplings", "method": {"name": "r²SCAN", "program": "dft", "known_error": "In our tests on 74 crystals, none a known magnet or with a U, 83 quadrupole couplings lay typically 10% from the measured ones, but small ones can be far off, and in four salts with nearly degenerate d orbitals Fe's Mössbauer splittings were mostly 1.6 to 3 times too large."}, "notes": ["The gradients are for atoms at rest. Vzz is the tensor's principal value of largest size. A coupling is the size of eQVzz/h, for the isotope's tabulated quadrupole moment Q (Stone, IAEA, INDC(NDS)-0833, 2021). A site's number counts its element's sites in the structure's order.", "Spin–orbit coupling is left out, which can move the gradients at and beside Ta. In our tests it moved some heavy elements' by next to nothing, and Bi's in Bi₂Se₃ by over half.", "The remaining notes are on the crystal's structure and ground state.", "A measured crystal that otherwise matches it is reported with a distortion to a lower symmetry, which the calculated one lacks.", "r²SCAN can give a metal moments that are too large, or that the real one lacks, and can choose the wrong order."], "caution": "Some of these results are doubtful; see the notes after them.", "structure": {"cell": {"a": 10.224, "c": 3.346}, "sites": [["Co", "2c", "1/3", "2/3", 0], ["Ta", "3f", 0.4556, 0, 0], ["Ta", "6k", 0.2002, 0.737, 0.5], ["S", "3f", 0.7037, 0, 0], ["S", "3g", 0.2728, 0, 0.5]], "relaxed_in": "r²SCAN", "starting_structure": "a calculated one from the Materials Project"}, "values": {"sites": {"Co": {"Vzz_1e21_V_per_m2": 2.54, "asymmetry": 0.27, "Vzz_axis": "along c", "isotope": "59Co", "quadrupole_coupling_size_MHz": 25.8, "highest_NQR_line_MHz": 5.49}, "Ta1": {"Vzz_1e21_V_per_m2": -10.2, "asymmetry": 0.19, "isotope": "181Ta", "quadrupole_coupling_size_MHz": 781, "highest_NQR_line_MHz": 167}, "Ta2": {"Vzz_1e21_V_per_m2": -12.1, "asymmetry": 0.24, "isotope": "181Ta", "quadrupole_coupling_size_MHz": 926, "highest_NQR_line_MHz": 197}, "S1": {"Vzz_1e21_V_per_m2": -1.02, "asymmetry": 0.81, "isotope": "33S", "quadrupole_coupling_size_MHz": 1.71, "highest_NQR_line_MHz": 0.942}, "S2": {"Vzz_1e21_V_per_m2": 2.06, "asymmetry": 0.09, "isotope": "33S", "quadrupole_coupling_size_MHz": 3.46, "highest_NQR_line_MHz": 1.73}}}, "ground_state": {"method": "r²SCAN", "program": "dft", "energy_above_hull_meV_per_atom": 0, "magnetic_order": "antiferromagnetic"}, "notes_on_the_results": {"notes": ["By Löwdin's projections, Co's d orbitals hold 7.76 electrons, and dxy + dx²−y² − (dxz + dyz)/2 − dz² is +0.04, with z along the axis of Vzz. These counts move charge from anions to cations, so they compare only between sites with like neighbours, and to about 0.03 electron. A positive imbalance makes Vzz more positive, but uneven p orbitals, which aren't counted, often outweigh it.", "At Ta1, Ta2, S1 and S2, a coarser mesh of k-points may change the gradient by up to a quarter, or by 0.04 × 10²¹ V/m² where it is small.", "The gradients are those of the magnetic state, whose order, uneven filling of the orbitals or slight distortion can give a site a gradient or an asymmetry that the structure's symmetry forbids. Where it makes a site's atoms differ, the largest is given. Vzz runs from −10.2 to −9.7 at Ta1, from −12.1 to −11.3 at Ta2 and from −1.02 to −0.95 at S1. An NQR line leaves out the hyperfine field of that order, which would split it.", "Where the asymmetry is near 1, Vzz's sign and axis say little.", "The remaining notes are on the crystal's structure and ground state.", "In its magnetic order, a distortion shifts atoms by up to 0.01 Å, which is averaged out in the structure that is given."]}, "run_times": {"this_property": ["r²SCAN single point with electric field gradients, 2 runs (34 atoms, spin-polarised): 1.8 min (96 k-points) and 2.7 min (192 k-points) on 16 vCPUs (AMD EPYC).", "r²SCAN single point (34 atoms, 160 k-points, spin-polarised): 3.4 min on 16 vCPUs (AMD EPYC).", "Together these used 2.1 vCPU-hours."]}}